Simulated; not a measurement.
{"formula": "TeO2", "space_group": "C2", "property": "relaxed structure and formation energy", "method": {"name": "r²SCAN", "program": "our DFT code", "known_error": "On oxides and halides in our tests, it missed measured formation enthalpies by 0.07 eV per atom and volumes by 1% on average. Its competing phases and elements may have used any of our builds. Put on one zero, their energies agreed within 0.13 meV per atom in nine of ten, but about one magnetic run in fifty ended in another state."}, "notes": ["The values with spin–orbit coupling rest on a further run, with no atom moved. All the others leave it out. In our tests on six compounds, our DFT code and VASP differed by 0.01 eV per atom on average in the coupling's effect on the formation energy.", "The hull is built from a list of measured and predicted phases of these elements, in the same method. Most of those were relaxed by a learned potential and then loosely by DFT, which in a few left the potential's cell as it was.", "A label such as O1 counts that element's sites, in the structure's order.", "The formation energy is relative to trigonal Te and O₂ molecules.", "The gap in r²SCAN is typically 20 to 30% too narrow, by our tests."], "values": {"formation_energy_eV_per_atom": -1.022, "energy_above_hull_meV_per_atom": 35, "cohesive_energy_eV_per_atom": 3.67, "band_gap_eV": 3.5, "gap_is_direct": false, "least_direct_gap_eV": 3.52, "density_g_per_cm3": 5.55, "volume_Å3_per_atom": 15.92, "magnetic_order": "none", "formation_energy_with_spin_orbit_eV_per_atom": -1.004, "band_gap_with_spin_orbit_eV": 3.4, "least_direct_gap_with_spin_orbit_eV": 3.47, "dimensions_of_bonding": 3, "is_polar": true, "nearest_neighbours_Å": {"Te–O": 1.85}, "neighbours": {"Te": "4 O (3 at 1.85 to 1.97 and 1 at 2.44 Å) [TeO₃ trigonal pyramid]", "O1": "2 Te at 1.97 Å (121° apart)", "O2": "2 Te at 1.93 Å (121° apart)", "O3": "2 Te at 1.85 and 2.44 Å (118° apart)"}, "lowest_mixture_of_other_formulas": [{"formula": "Te4O9", "space_group": "R-3", "share_of_atoms": 0.963, "formation_energy_eV_per_atom": -1.032, "structure_is_from": "the Materials Project"}, {"formula": "Te", "share_of_atoms": 0.037}], "energy_above_that_mixture_meV_per_atom": -29}, "measured": ["Measured on TeO2 (P41212): cohesive energy 241.8 kcal/mol.", "Measured on TeO2 (P41212): cohesive energy 3.57 eV per atom (heats of formation).", "Measured on TeO2 (tetragonal, P41212): density 5.99 g/cm³ (298 K, X-ray density).", "Measured on TeO2 (α (paratellurite), P41212): density 6 g/cm³ (single crystal).", "Measured on TeO2 (tetragonal 422, P41212): density 5990 kg/m³.", "Measured on TeO2 (P41212): formation enthalpy -1.125 eV/atom (298 K).", "Measured on TeO2 (P41212): formation enthalpy -78 kcal/mol (298 K).", "Measured on TeO2 (P41212): formation enthalpy -77.69 kcal/mol (298 K).", "Measured on TeO2 (α, P41212): optical gap 3.75 eV.", "Measured on TeO2 (amorphous): optical gap 3.44 eV.", "Measured on TeO2 (alpha-TeO2 (paratellurite), P41212): smallest direct gap 3.79 eV (powder, diffuse reflectance spectroscopy).", "Measured on TeO2 (P41212): volume 14.70 Å³/atom (diffraction).", "Measured on TeO2 (P41212): volume 14.66 Å³/atom (diffraction)."], "structure": {"cell": {"a": 7.683, "b": 4.657, "c": 5.363, "beta": 95.55}, "sites": [["Te", "4c", 0.1365, 0, 0.2728], ["O", "2a", 0, 0.7901, 0], ["O", "2b", 0, 0.7952, 0.5], ["O", "4c", 0.1959, 0.214, 0.6871]], "relaxed_in": "r²SCAN", "before_relaxation": {"source": "a calculated one from the Alexandria database", "space_group": "C2", "cell": {"a": 7.518, "b": 4.927, "c": 5.455, "beta": 96.08}, "sites": [["Te", "4c", 0.1408, 0, 0.2766], ["O", "2a", 0, 0.8021, 0], ["O", "2b", 0, 0.7997, 0.5], ["O", "4c", 0.1874, 0.222, 0.6801]]}}, "notes_on_the_results": {"notes": ["DFT reaches this structure both by itself and after a learned potential has taken the relaxation's first steps. No distortion of lower symmetry was looked for, except any that an order of spins or orbitals brings, so the crystal may be unstable against one.", "Through its 4 O, Te shares corners with 4 Te (Te–O–Te 118 to 121°).", "The crystal lies 35 meV per atom above another structure of this formula, a measured one (COD 1520934) in space group P2_12_12_1. That structure has a formation energy of −1.057 eV per atom and 15.8 Å³ per atom, and is listed with 12 atoms in its primitive cell. On its own mesh of k-points, that structure's gap is 3.5 eV in r²SCAN.", "Another structure of this formula, a measured one (COD 1530871) in space group P4_32_12, lies 34 meV per atom below the crystal.", "No moments survive from a start with parallel spins.", "The band gap is indirect, from the zone-boundary point k = (0, 0, 0.5) to a point near k = (0.26, 0, 0.46). At their nearest, the two edges' k-points lie 0.21 Å⁻¹ apart. The least direct gap lies at the zone-boundary point k = (0, 0, 0.5). Here k is in the reciprocal axes of the conventional cell."]}, "run_times": {"relaxation_and_ground_state": ["The learned potential PET-MAD, first guess at the structure, which DFT may not use (6 atoms): 14 s on 4 vCPUs (AMD EPYC).", "Our DFT code, r²SCAN single point, 4 runs (6 atoms): from 4 s (75 k-points) to 14 s (384 k-points) on 4 vCPUs (AMD EPYC), summing to 38 s.", "Our DFT code, r²SCAN relaxation, 2 runs (6 atoms, 8 steps): 9 s (60 k-points) and 12 s (100 k-points) on 4 vCPUs (AMD EPYC).", "Our DFT code, r²SCAN single point with band energies, 3 runs (6 atoms, 90 k-points): from 7 s (bands at 29 k-points) to 16 s (bands at 195 k-points) on 4 vCPUs (AMD EPYC), summing to 30 s.", "Our DFT code, r²SCAN+SOC single point with band energies (6 atoms, 75 k-points, bands at 12 k-points): 11 s on 4 vCPUs (AMD EPYC).", "Together these used 7.6 vCPU-minutes."]}}